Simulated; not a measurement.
{"formula": "Mg5ZnO6", "space_group": "C2/m", "property": "lattice thermal conductivity", "of": {"temperature_K": 300}, "method": {"name": "the phonons' Boltzmann equation with three-phonon, four-phonon and isotope scattering, and wave-like tunnelling between branches, on forces from r²SCAN", "program": "The DFT code, phono3py 4.13 and FourPhonon 1.3, with our own scripts for the force constants", "known_error": "In our test of r²SCAN near 300 K on 44 crystals that are bonded in three dimensions, it lay typically 13% above single crystals' measured values and 50% above polycrystals', and one in ten was off by a factor of 2."}, "notes": ["Mg and Zn are ordered here on sites with like surroundings, over which a real sample may mix them at random. The conductivity is the ordered model's. Scattering by disorder is left out, so the disordered alloy's may be several times lower, above all where it mixes unlike masses.", "The conductivity is a mean over directions, for the perfect lattice as it is at 0 K, whether or not that survives to this temperature.", "The force constants were fitted to the forces in 118 randomly displaced supercells, with Born charges found by perturbation theory with r²SCAN.", "The strongest bonds set the cubic forces' share, which says little of a loosely held atom.", "The carriers' medians are weighted by the heat that each mode carries, and that of the free path needn't be the product of the other two. These medians follow whichever modes still carry the heat, so more scattering can raise them.", "Branches are counted from the lowest at each wavevector.", "The phonons' mesh has 810 wavevectors, and a listed mode's share of the heat is that of all its equivalent wavevectors together. The modes nearest Γ also stand for the longer waves that the mesh misses, so their shares, and those of the lowest frequencies, depend on the mesh.", "Tunnelling between branches is in the conductivity, and is left out of the shares of the heat and of the medians.", "The grains' walls are taken to scatter every phonon. The values by axis within one grain have the bulk crystal's tunnelling.", "This cell is nearly made up of copies of a smaller one, whose branches it folds together, so tunnelling's share isn't settled. In our test, on structures that a learned potential relaxed and with its forces, practically pure MgO, Si and AlN in cells of 16 to 64 atoms got 11 to 25% less conductivity than in their own cells, and up to 22% of it counted as tunnelling, against under 1%.", "An element's sites are numbered in the order in which the structure lists them.", "Wavevectors q are in the reciprocal axes of the conventional cell.", "The remaining notes are on the crystal's structure and ground state.", "The gap in r²SCAN is typically 20 to 30% too narrow, by our tests."], "values": {"conductivity_W_per_m_K": 18, "conductivity_by_axis_W_per_m_K": {"a": 19, "b": 18, "c": 18}, "principal_conductivities_W_per_m_K": [17, 18, 19], "isotopically_pure_conductivity_W_per_m_K": 19, "conductivity_in_100_nm_grains_W_per_m_K": 10, "conductivity_by_axis_within_one_100_nm_grain_W_per_m_K": {"a": 11, "b": 9.3, "c": 10}, "frequency_below_which_heat_is_carried_in_100_nm_grains_cm-1": {"50%": 219, "90%": 441}, "percent_of_heat_by_the_lowest_three_branches_in_100_nm_grains": 47, "lattice_thermal_diffusivity_mm2_per_s": 5.4, "isochoric_heat_capacity_MJ_per_m3_K": 3.35, "heat_carriers": {"median_free_path_nm": 76, "median_speed_km_per_s": 5.3, "median_lifetime_ps": 12, "percent_of_heat_capacity_that_carries_half_the_heat": 0.39}, "frequency_below_which_heat_is_carried_cm-1": {"50%": 92, "90%": 379}, "percent_of_heat_by_frequency_cm-1": {"0 to 50": 9, "50 to 100": 44, "100 to 150": 16, "150 to 200": 1, "200 to 250": 5, "250 to 300": 7, "300 to 350": 6, "350 to 400": 3, "400 to 450": 4, "over 450": 5}, "percent_of_heat_by_branch": {"1": 14, "2": 38, "3": 18, "4": 1, "5": 2, "6": 3, "7 to 36": 23}, "modes_that_carry_the_most_heat": [{"branch": 2, "at": "q = (0, 1/5, 0)", "equivalent_wavevectors": 2, "frequency_cm-1": 43, "speed_km_per_s": 5.7, "lifetime_ps": 230, "percent_of_heat": 7.3}, {"branch": 1, "at": "q = (1/9, 0, −1/9)", "equivalent_wavevectors": 2, "frequency_cm-1": 51, "speed_km_per_s": 5.6, "lifetime_ps": 150, "percent_of_heat": 4.5}, {"branch": 2, "at": "q = (1/9, 0, −1/9)", "equivalent_wavevectors": 2, "frequency_cm-1": 51, "speed_km_per_s": 5.7, "lifetime_ps": 140, "percent_of_heat": 4.4}, {"branch": 2, "at": "q = (1/9, 1/5, 0)", "equivalent_wavevectors": 4, "frequency_cm-1": 61, "speed_km_per_s": 5.6, "lifetime_ps": 83, "percent_of_heat": 4.2}, {"branch": 2, "at": "q = (0, 1/5, 1/9)", "equivalent_wavevectors": 4, "frequency_cm-1": 62, "speed_km_per_s": 5.6, "lifetime_ps": 82, "percent_of_heat": 4.2}, {"branch": 3, "at": "q = (0, 0, 1/9)", "equivalent_wavevectors": 2, "frequency_cm-1": 70, "speed_km_per_s": 9.0, "lifetime_ps": 48, "percent_of_heat": 3.7}, {"branch": 3, "at": "q = (1/9, 0, 0)", "equivalent_wavevectors": 2, "frequency_cm-1": 70, "speed_km_per_s": 9.0, "lifetime_ps": 47, "percent_of_heat": 3.5}, {"branch": 3, "at": "q = (0, 1/5, 0)", "equivalent_wavevectors": 2, "frequency_cm-1": 67, "speed_km_per_s": 8.8, "lifetime_ps": 30, "percent_of_heat": 2.2}], "heat_capacity_weighted_anharmonic_linewidth_percent_of_frequency": 1.2, "cubic_forces_at_classical_thermal_displacements_percent_of_harmonic": 13, "four_phonon_percent_of_heat_carrying_phonons_scattering": 7, "tunnelling_percent_of_conductivity": null}, "structure": {"cell": {"a": 5.164, "b": 8.94, "c": 5.163, "beta": 109.51}, "sites": [["Mg", "2a", 0, 0, 0], ["Mg", "4g", 0, 0.3346, 0], ["Mg", "4h", 0, 0.1669, 0.5], ["Zn", "2d", 0, 0.5, 0.5], ["O", "4i", 0.2467, 0, 0.7535], ["O", "8j", 0.2472, 0.1687, 0.2479]], "relaxed_in": "r²SCAN", "starting_structure": "a calculated one from the Alexandria database"}, "ground_state": {"method": "r²SCAN", "program": "dft", "energy_above_hull_meV_per_atom": 15, "magnetic_order": "none"}, "notes_on_the_results": {"notes": ["The direction of the lowest principal value lies 28° from the normal to a and b.", "The conductivity would be 8% higher without four-phonon scattering, and unchanged in the relaxation-time approximation.", "Our own correction for the longest sound waves, which phono3py's mesh samples poorly, gives 17% of the conductivity.", "Tunnelling isn't calculated again for the mean values without four-phonon scattering, with one isotope of each element and in grains, but is held at 0.93 W/(m K).", "By the fitted force constants, the lowest optical mode at Γ is 185 cm⁻¹, with 70% of its kinetic energy on Zn and 21% on Mg (12% on Mg3); and the lowest mode of the waves that double the cell, at q = (0, 0, 1/2), is 138 cm⁻¹, moving the atoms mostly along a, with 73% of its kinetic energy on Zn and 18% on Mg (18% on Mg3).", "A separate calculation of its harmonic spectrum, by frozen waves, found no imaginary mode at its own wavevectors."]}, "run_times": {"this_property": ["Drawing of randomly displaced supercells: 2 s on 4 vCPUs (AMD EPYC).", "r²SCAN single point, 100 runs: from 8 s (36 atoms, 2×2×2 k-mesh) to 31 s (60 atoms, 2×2×2 k-mesh) on 4 vCPUs (AMD EPYC), summing to 33 min.", "r²SCAN single point, 22 runs: from 8 s (60 atoms, 9 k-points) to 14 s (60 atoms, 12 k-points) on 16 vCPUs, summing to 3.9 min.", "r²SCAN DFPT permittivity and Born charges with their ground state (12 atoms, 84 k-points, further k-points of its own for the field's response): 10 s on 16 vCPUs (AMD EPYC).", "phono3py and FourPhonon, phonon Boltzmann transport with three-phonon scattering and randomly sampled four-phonon processes, after a fit of force constants to given forces (12 atoms, 810 three-phonon q-points): 7.1 min on 16 vCPUs (Intel Xeon).", "Together these used 5.2 vCPU-hours."]}}